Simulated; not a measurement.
{"formula": "Cs2MnF6", "space_group": "Fm-3m", "property": "shifts of the vibrations at Γ with pressure", "method": {"name": "harmonic modes at Γ, from force constants by displacements in r²SCAN+U, in cells with 2% less and more volume, with the shape and atoms relaxed, in the same magnetic order", "program": "The DFT code, with our own scripts for the modes and their slopes", "known_error": "We haven't tested a magnet's slopes against measurement, but in 14 insulators without moments, half of 62 measured slopes, all under 10 cm⁻¹ per GPa, were met within 0.4."}, "notes": ["A Grüneisen parameter is −d ln ν/d ln V, and a slope is that times the frequency over the bulk modulus, both at zero pressure and 0 K.", "In our tests, two codes' Grüneisen parameters differed by up to 0.15 for lines above 170 cm⁻¹, and mostly by up to 0.4 for those from 90 to 150, and none under 90 was compared. For a line near 90 cm⁻¹ that pressure softens fast, they were −5.9 and −4.4.", "Polar modes are taken at their transverse frequencies.", "The remaining notes are on the crystal's structure and ground state.", "In our tests on five chlorides and bromides, the gap in r²SCAN with a U was up to 1.5 eV too narrow. We have tested no fluoride, whose gap may be several eV too narrow.", "r²SCAN+U can choose the wrong magnetic order, or give one to a crystal that really has none."], "caution": "The crystal's structure or ground state is in some doubt; see the notes after the results.", "values": {"highest_mode_slope_cm-1_per_GPa": 3.4, "highest_mode_gruneisen_parameter": 0.1, "least_gruneisen_parameter_of_modes_from_50_cm-1": 0.1, "modes": [{"frequency_cm-1": 65, "symmetry": "T2g", "allowed_in": "Raman", "gruneisen_parameter": 2.3, "slope_cm-1_per_GPa": 8.0, "kinetic_energy_and_motion": "Cs 100%"}, {"frequency_cm-1": 85, "symmetry": "T1g", "allowed_in": "neither Raman nor infrared", "gruneisen_parameter": 4.2, "slope_cm-1_per_GPa": 18.8, "kinetic_energy_and_motion": "F 100%; turns MnF₆ groups"}, {"frequency_cm-1": 88, "symmetry": "T1u", "allowed_in": "infrared", "gruneisen_parameter": 3.0, "slope_cm-1_per_GPa": 14.2, "kinetic_energy_and_motion": "F 41%, Cs 39%, Mn 20%; shifts MnF₆ groups"}, {"frequency_cm-1": 222, "symmetry": "T2u", "allowed_in": "neither Raman nor infrared", "gruneisen_parameter": 0.62, "slope_cm-1_per_GPa": 7.3, "kinetic_energy_and_motion": "F 100%; bends MnF₆ groups"}, {"frequency_cm-1": 292, "symmetry": "T2g", "allowed_in": "Raman", "gruneisen_parameter": 0.31, "slope_cm-1_per_GPa": 4.8, "kinetic_energy_and_motion": "F 100%; bends MnF₆ groups"}, {"frequency_cm-1": 325, "symmetry": "T1u", "allowed_in": "infrared", "gruneisen_parameter": 0.14, "slope_cm-1_per_GPa": 2.3, "kinetic_energy_and_motion": "F 79%, Mn 21%; bends MnF₆ groups"}, {"frequency_cm-1": 496, "symmetry": "Eg", "allowed_in": "Raman", "gruneisen_parameter": 0.12, "slope_cm-1_per_GPa": 3.3, "kinetic_energy_and_motion": "F 100%; stretches Mn–F antisymmetrically"}, {"frequency_cm-1": 585, "symmetry": "A1g", "allowed_in": "Raman", "gruneisen_parameter": 0.1, "slope_cm-1_per_GPa": 3.1, "kinetic_energy_and_motion": "F 100%; stretches Mn–F symmetrically"}, {"frequency_cm-1": 615, "symmetry": "T1u", "allowed_in": "infrared", "gruneisen_parameter": 0.1, "slope_cm-1_per_GPa": 3.4, "kinetic_energy_and_motion": "F 53%, Mn 47%; stretches Mn–F antisymmetrically"}], "bulk_modulus_GPa": 19}, "structure": {"cell": {"a": 8.945}, "sites": [["Cs", "8c", 0.25, 0.25, 0.25], ["Mn", "4a", 0, 0, 0], ["F", "24e", 0.203, 0, 0]], "relaxed_in": "r²SCAN+U (U = 1.7 eV on Mn)", "starting_structure": "a calculated one from the Materials Project"}, "measured": ["The measured highest infrared-active phonon that isn't an LO mode is 619 cm⁻¹, by infrared absorption, on a powder (Butucelba, thesis, 1971).", "A measured frequency includes anharmonicity, which a harmonic one leaves out, and a mode that the measurement doesn't see can lie higher."], "ground_state": {"method": "r²SCAN+U", "program": "dft", "energy_above_hull_meV_per_atom": 0, "magnetic_order": "ferromagnetic", "kind_of_order_is_decided_in_this_method": false}, "notes_on_the_results": {"notes": ["A separate calculation of its harmonic spectrum, by frozen waves, found no imaginary mode at its own wavevectors.", "The remaining notes are on the crystal's structure and ground state.", "The magnetic order is undecided, since the lowest states are too close to rank with confidence.", "The gap depends on the order: in r²SCAN+U and on the same k-points, another state, with opposed spins and no net moment, has a gap that is 0.12 eV wider."]}, "run_times": {"this_property": ["r²SCAN+U relaxation in a fixed cell, 3 runs (9 atoms, 6×6×6 k-mesh, spin-polarised): from 7 s (3 steps) to 8 s (2 steps) on 16 vCPUs (AMD EPYC), summing to 22 s.", "r²SCAN+U finite-difference Γ-point phonons with their ground state, 3 runs (9 atoms, 4×4×4 k-mesh, spin-polarised): 21 to 62 s each on 16 vCPUs, summing to 1.9 min.", "Together these used 35 vCPU-minutes."]}}